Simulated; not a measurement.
{"material": "amorphous Si₅₁B₃₆Y₁₃ oxide", "nominal_atomic_percent": {"B": 13.07, "O": 63.7, "Si": 18.51, "Y": 4.72}, "how_its_cells_were_made": "The learned potential PET-MAD-S 1.6 cooled 6 melts of about 101 atoms (starting temperature 3800 to 4400 K) at 100 to 120 K/ps, with its pressure corrected to DFT's, to 45% of their starting temperature, and then to 300 K in a few ps. VASP, in r²SCAN+rVV10 without spin, then relaxed each glass's atoms and volume at 0 K. Springs kept the hot anions from pairing. So fast a quench leaves more disorder than a real glass has, and the composition may really crystallise or unmix.", "caution": "Some of these results are doubtful; see the notes after them.", "cell": "Number 2 of 6. One cell's values scatter about the glass's.", "atoms_in_the_cell": {"B": 13, "O": 65, "Si": 19, "Y": 5}, "structure": {"method": "A learned potential's quench, last relaxed in r²SCAN+rVV10 by our DFT code.", "cubic_cell_side_angstrom": 11.41, "positions_angstrom": {"B": [[7.52, 1.81, 0.64], [7.02, 4.71, 3.19], [2.92, 4.17, 0.5], [11.19, 2.79, 4.47], [9.07, 10.06, 7.97], [5.17, 2.0, 7.84], [9.54, 2.64, 10.99], [3.57, 11.32, 4.96], [1.39, 5.74, 10.89], [7.01, 2.73, 6.47], [4.54, 7.52, 11.39], [10.71, 6.83, 7.0], [11.26, 4.15, 9.96]], "O": [[1.41, 8.77, 4.82], [9.59, 10.46, 9.2], [10.33, 2.18, 5.3], [1.37, 6.87, 0.27], [4.92, 0.19, 4.79], [2.96, 0.1, 3.72], [8.53, 2.75, 0.5], [9.7, 1.45, 10.35], [6.08, 4.41, 2.41], [1.0, 0.01, 2.06], [8.76, 7.57, 3.38], [7.03, 4.07, 6.82], [2.17, 7.46, 7.45], [0.64, 2.1, 3.6], [11.24, 4.15, 4.41], [0.81, 9.76, 7.12], [4.14, 3.52, 0.38], [4.98, 10.34, 2.4], [2.18, 4.04, 1.61], [3.42, 10.67, 9.43], [7.63, 0.56, 1.02], [9.52, 6.93, 6.35], [2.9, 3.3, 5.05], [8.83, 8.54, 0.98], [4.77, 1.63, 2.38], [8.03, 10.09, 3.79], [2.5, 4.94, 10.86], [6.24, 8.2, 3.24], [0.31, 8.97, 1.59], [5.21, 6.42, 11.16], [7.21, 4.48, 9.54], [2.28, 10.05, 0.25], [6.31, 2.43, 0.36], [7.34, 6.47, 7.7], [10.56, 6.62, 1.77], [0.47, 11.15, 4.83], [1.45, 8.91, 9.53], [10.09, 0.35, 3.14], [0.3, 5.44, 10.13], [0.25, 5.99, 6.46], [2.46, 6.33, 5.07], [4.15, 0.87, 0.0], [3.87, 8.24, 10.4], [7.91, 4.93, 4.06], [11.03, 7.65, 8.05], [4.96, 1.28, 8.97], [10.28, 3.76, 10.82], [7.39, 8.19, 5.6], [1.74, 2.18, 7.17], [6.36, 1.8, 7.21], [9.28, 4.62, 7.76], [2.89, 10.76, 5.98], [2.45, 1.76, 9.7], [3.7, 8.34, 3.71], [11.08, 10.88, 11.29], [0.29, 0.64, 8.87], [8.06, 5.97, 1.27], [4.27, 2.88, 7.33], [7.79, 2.34, 5.43], [2.49, 4.77, 7.19], [4.41, 8.06, 1.26], [1.52, 6.95, 2.85], [0.41, 3.31, 9.06], [9.17, 10.82, 6.87], [8.44, 8.83, 7.97]], "Si": [[4.51, 0.26, 3.16], [7.63, 8.52, 4.03], [2.31, 7.67, 4.09], [8.13, 7.64, 6.94], [2.81, 9.42, 10.26], [7.73, 4.9, 8.11], [4.79, 2.1, 0.82], [0.26, 0.52, 3.39], [3.72, 0.79, 9.85], [0.54, 7.35, 1.56], [1.2, 1.97, 8.68], [8.98, 7.15, 1.78], [2.87, 3.26, 6.64], [0.84, 10.33, 0.89], [1.87, 6.11, 6.62], [1.02, 8.46, 8.06], [1.4, 10.15, 5.68], [4.86, 8.72, 2.62], [10.53, 0.15, 9.87]], "Y": [[9.25, 4.22, 5.64], [1.84, 4.4, 3.61], [8.87, 0.44, 5.1], [6.61, 4.89, 0.16], [8.92, 10.47, 1.73]]}}, "density": {"method": "The volume that VASP's r²SCAN+rVV10 gave after the learned potential's quench.", "known_error": "It was 4% from the measured density (root mean square) in 45 oxide glasses and dense films.", "g_per_cm3": 2.41}, "thermal_conductivity": {"method": "Calculated by the harmonic theory of Allen and Feldman, in r²SCAN+rVV10 without spin, by our plane-wave PAW DFT code. That relaxed the cell's atoms again at its volume, to 0.003 eV/Å, and found its force constants by perturbation theory, at 500 eV and Γ. They were interpolated to 4×4×4 wavevectors, with the long-ranged forces of the Born charges. A mode's diffusivity sums its couplings to the others by the heat flux, and we gave that sum's delta function a Gaussian's standard deviation of 1.5 meV, which is four spacings of the lower half of the modes. The modes have Bose–Einstein statistics, and the structure is frozen at every temperature. Anharmonicity, the long free paths of sound waves, any electrons' heat and a film's interfaces are left out.", "known_error": "It usually reads low, and it failed its check on films. For about 55 bulk oxide glasses at room temperature, it gave a median 0.8 of the measured value, and 0.65 to 1.1 for eight in ten. About a quarter of those were measured as diffusivities, which we multiplied by our own heat capacities. For 19 oxide and nitride films the median was 0.8 too, but that range was 0.5 to 1.6, and it predicted the changes between one laboratory's films no better than assuming none. In–Zn and In–Ga–Zn oxides read 0.45 to 0.75, and no oxide of Hf or Zr could be checked. Other temperatures are nearly unchecked, and the cold values can be much lower still, as Si₃N₄'s was at 100 K.", "cautions": ["Some of these results are doubtful; see the notes after them."], "at_300_k_w_per_m_k": 0.605, "along_x_y_and_z_at_300_k_w_per_m_k": [0.605, 0.617, 0.593], "by_temperature_w_per_m_k": {"100 K": 0.327, "150 K": 0.431, "200 K": 0.506, "250 K": 0.561, "300 K": 0.605, "400 K": 0.669, "500 K": 0.712, "600 K": 0.743}, "notes_on_the_results": {"cautions": ["In this cell, some interpolated modes away from Γ are imaginary, and are left out."]}}, "dielectric_response": {"method": "Perturbation theory in r²SCAN+rVV10 by our DFT code, on a shifted 2×2×2 mesh, with the ions' part from the harmonic modes at Γ. One soft mode can dominate that part in a cell.", "known_error": "These weren't themselves checked against measurements. In 356 oxide cells both constants were a median 2% above those of a method in VASP, whose static constant erred by about 25% against measured oxides. That one was 1.6 to 1.8 times too high for five of nine films with much La or Zr, and only 0.4 to 0.6 of the four highest measured constants, those of Nb₂O₅, SrTa₂O₆, LaLuO₃ and a bismuth borate.", "electronic_dielectric_constant": 2.29, "static_dielectric_constant": 5.11, "mean_born_charges_e": {"B": 2.18, "O": -1.64, "Si": 3.21, "Y": 3.47}}, "notes_on_the_results": {"caution": ["In this cell, as last relaxed in r²SCAN+rVV10 by our DFT code, boron has only two neighbours within 2 Å at 1 of 13 sites. The learned potential's fast quench often leaves such atoms, which a real glass needn't have. In r²SCAN+rVV10, cells with them typically have a harmonic mode at 1,800 to 2,100 cm⁻¹, which cells without them lack."]}, "run_times": ["r²SCAN+rVV10 relaxation, perturbation theory with a field and Allen–Feldman sums in our DFT code (102 atoms): 563 s on 16 vCPUs (AMD EPYC)."]}